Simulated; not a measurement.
{"formula": "BaMg2Zn6", "space_group": "Immm", "property": "orbital make-up of the electronic states", "method": {"name": "r²SCAN, with Löwdin's projections of the states", "program": "our DFT code", "known_error": "In our tests on 61 crystals, our DFT code and VASP agreed within 0.05 eV on a centre and 1 point on a share nine times in ten, but another choice of orbitals often changes a share by 10 to 60% of itself, and typically moves a centre by 0.1 eV, or by 0.3 for an early metal's d and 0.7 for a metal's p."}, "notes": ["Our DFT code projects the states on free atoms' orbitals, made orthogonal by Löwdin's method, and our own script averages over energy, so counts and shares are approximate.", "A shell's centre is the mean energy of the middle 80% of its filled states, over all its element's atoms, and its marks are the means around their 10% and 90% points. Its count includes its share of the bonds, so a formally empty shell has one too.", "In our tests against measurement (in arXiv:1505.05245 and arXiv:2007.11150), r²SCAN put the d states of Zn and Cd 1.6 to 3.2 eV too high.", "Energies are from the Fermi level, and states are counted down to −17 eV. A shell may have gaps between its marks, so its centre is a mean and needn't be a level. Weight in a distant band can pull a mark far out, and the centre too.", "Densities of states are of both spins, and are converged to about 5%, except beside narrow peaks and in dips. Those at the Fermi level are averaged over about 0.1 eV, so beside a steep edge they take in its tail.", "The empty d shell of Ba is projected on for the shares, and not for the counts.", "The d shell of Ba is wide enough to take in part of the neighbours' states, so its weight at the Fermi level can be too high.", "These states are calculated without spin–orbit coupling, which would split Ba 5p."], "caution": "Some of these results are doubtful; see the notes after them.", "structure": {"cell": {"a": 4.485, "b": 7.537, "c": 11.372}, "sites": [["Ba", "2a", 0, 0, 0], ["Mg", "4j", 0.5, 0, 0.3573], ["Zn", "4h", 0, 0.1638, 0.5], ["Zn", "8l", 0, 0.1926, 0.2835]], "relaxed_in": "r²SCAN", "starting_structure": "a calculated one from the Alexandria database"}, "values": {"filled_shells": {"Ba 5p": {"electrons_per_atom": 6.0, "centre_eV": -13.85, "lower_mark_eV": -14.0, "upper_mark_eV": -13.8}, "Zn 3d": {"electrons_per_atom": 10.0, "centre_eV": -7.52, "lower_mark_eV": -8.0, "upper_mark_eV": -7.1}}, "states_at_the_fermi_level_per_eV_per_atom": 0.42, "mean_states_per_eV_per_atom_in_ranges_from_the_fermi_level": {"−1.5 to 0 eV": 0.39, "−0.3 to 0 eV": 0.39, "0 to 0.3 eV": 0.41, "0 to 1.5 eV": 0.33}, "shares_at_the_fermi_level_percent": {"Ba 5d": 32, "Zn 3d": 1, "the rest": 67}, "states_at_the_fermi_level_per_eV_per_atom_of_its_element": {"Ba 5d": 1.22, "Zn 3d": 0.006}}, "ground_state": {"method": "r²SCAN", "program": "our DFT code", "energy_above_hull_meV_per_atom": 84, "magnetic_order": "none"}, "notes_on_the_results": {"notes": ["Within 1.5 eV of the Fermi level the density of states, per eV and atom and averaged over about 0.1 eV, is highest (0.56) at −0.75 eV. It stays above half of that from −1.68 to −0.48 eV, which reaches beyond those 1.5 eV. Within 1.5 eV of the Fermi level it is lowest (0.25) at +1.35 eV.", "The rest of the states lies in shells that aren't named, such as most elements' outer s, or in no orbital, as between the atoms. At the Fermi level it is so large that the named shells are a poor description. Most metals' empty p shells aren't projected on, so their neighbours' counts and shares take in part of that weight."]}, "run_times": {"this_property": ["Our DFT code, r²SCAN single point with density of states, 2 runs (9 atoms, 9×9×9 k-mesh, 17×17×17 k-mesh for the density of states): 45 to 49 s each on 16 vCPUs (AMD EPYC).", "Of these, the runs added for the analysis of the shells (methods run: r²SCAN) used 12 vCPU-minutes.", "Of these, the runs added for the analysis of the Fermi level (methods run: r²SCAN) used 13 vCPU-minutes.", "A calculation may also rest on runs that weren't added for it."]}}